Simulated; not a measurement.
{"material": "amorphous SiO₂/largely crystalline HfO₂ with an oxide layer of 75% Ta and 25% Ba", "family": "dipole layers between amorphous silica and largely crystalline hafnia", "design": {"dopant": "Ta", "codopant": "Ba", "share": 25}, "added_cations_1e14_per_cm2": {"Ba": 1.81, "Ta": 5.44}, "method": "Learned potentials made this structure. NEP89 quenched the two films, and PET-MAD relaxed them, and then, with every mass set to 25 u, melted the middle of the stack at 5000 K, held it at 3200 K for 4.5 ps, cooled it to 1400 K in 9 ps and then to 100 K, and relaxed it. r²SCAN at 500 eV (PAW, Γ point, dipole correction) then relaxed it for up to 12 steps, towards 0.12 eV/Å. Atoms tagged 0 stayed where the potentials put them, and those tagged 2 moved as one body. The undoped stacks' and crystalline oxides' values were calculated beforehand in the DFT code, with the same PAW files. A threshold shift is the vacuum step of a blank, which is the same stack with a layer of HfO₂, less this stack's.", "check_against_measurements": "This method missed its check: for six elements, differences between mean shifts were 0.32 V off, where 0.25 was allowed and predicting no change gives 0.44. That supports a large change's direction, and not its size. The other quantities are unchecked. No measured shift was compared for Ba.", "limits": "There is no silicon channel, gate metal or fixed charge, and the layer was put at the interface by hand. The potentials have no explicit long-range electrostatics. PET-MAD's energies favour large dipoles more than r²SCAN's do, so it probably exaggerates differences between layers. The slab's free faces can set its gap. The melt's height is fixed by an assumed volume for each oxide, which the added thickness mostly repeats.", "note": "This is one small glass. Its step scatters from glass to glass by 0.6 to 1.2 V, depending on the layer, so only the mean of many is a prediction. A state's shares are as the DFT code divides it among the atoms, and another division would give other shares.", "zero_of_the_shifts": "The blank only adds HfO₂ to HfO₂, which should shift nothing, yet its vacuum step lies 0.26 ± 0.05 V from that of the stack with no layer, for an unknown cause. So the zero of these shifts is unsure by about that much, and those from the blank were mostly more negative than the measured ones.", "threshold_shift_of_all_cells_V": {"mean": -0.51, "standard_error": 0.082, "cells": 127, "mean_from_the_stack_with_no_layer": -0.246}, "left_out_of_the_mean_because": "the gap was under 0.2 eV", "r2SCAN": {"vacuum_step_hafnia_less_silica_eV": -3.434, "slab_gap_eV": 0.037, "highest_filled_state_shares": {"O": 0.96, "Si": 0.04, "Hf": 0.0, "Ta": 0.0, "Ba": 0.0}, "lowest_empty_state_shares": {"O": 0.37, "Si": 0.0, "Hf": 0.05, "Ta": 0.57, "Ba": 0.01}, "threshold_shift_V": 1.846, "largest_force_left_eV_per_angstrom": 0.104, "dopants": {"Ba": {"effective_coordination_number": 5.1, "oxygen_bond_angstrom": 2.737, "share_of_its_oxygens_on_Si": 0.17, "share_of_its_oxygens_on_Hf": 0.5}, "Ta": {"effective_coordination_number": 4.69, "oxygen_bond_angstrom": 1.932, "share_of_its_oxygens_on_Si": 0.14, "share_of_its_oxygens_on_Hf": 0.41}}, "Si_O_Si_bridges": 46, "oxygens_on_one_Si": 4, "O_O_bonds": 0}, "structure_from_the_learned_potentials": {"cell_angstrom": [10.5, 10.5, 30.0], "elements": "O Si O O Si O O O O O O O Si Si O O Si Si O O Si O O O O O O Si Si O Si Si O Si Si Si O Si O O O Si Si O O O O O Si Si O O Si Si O O O O O O Si O O O O Si O O O O Si O O O O Hf O O Hf O O O O O O O Hf O O O O O O Hf O O O O Hf O O O Hf Hf O O Hf Hf O O O O O O O O Hf O Hf O Hf Hf O Hf O Hf O Hf O Hf Hf O Hf O O Hf O Hf Hf O O Hf O Hf Ta O O O Ta O O Ba Ta Ta O O O Ba O O Ta O O O O O O O Ta", "tags": "1110101000100111000001001001111110110001010111110001001000010100101100101222221122111122212121221122121111222111111212221222212121112121222112111111111111111111111111111", "positions_angstrom": [[4.316, 2.647, 12.249], [1.912, 8.059, 11.997], [9.777, 2.309, 11.619], [10.174, 3.996, 5.336], [5.496, 1.637, 11.792], [6.128, 1.006, 5.813], [5.5, 1.511, 10.198], [4.032, 7.667, 8.437], [0.287, 7.834, 7.651], [8.171, 8.088, 8.001], [5.011, 0.278, 12.582], [9.475, 1.37, 5.727], [5.433, 10.312, 6.708], [3.193, 3.814, 12.184], [9.751, 8.72, 9.996], [8.899, 10.434, 11.932], [9.619, 8.668, 8.401], [2.504, 10.096, 6.969], [2.319, 4.42, 5.714], [2.261, 8.677, 6.167], [0.765, 8.012, 6.107], [6.979, 6.993, 10.115], [1.303, 0.606, 6.596], [10.314, 9.224, 5.496], [8.498, 7.857, 12.117], [5.412, 8.695, 6.39], [7.575, 3.194, 5.637], [1.197, 5.321, 13.471], [4.605, 9.332, 11.953], [4.146, 5.149, 11.943], [7.021, 7.323, 11.686], [8.456, 1.391, 11.323], [10.26, 4.198, 9.932], [4.936, 7.294, 7.133], [5.144, 5.595, 13.156], [0.272, 3.6, 11.315], [6.409, 2.52, 7.94], [6.594, 1.3, 9.001], [6.242, 6.45, 7.58], [1.913, 3.359, 11.249], [8.523, 5.543, 8.559], [9.551, 8.972, 11.564], [10.264, 0.127, 6.38], [8.041, 1.249, 9.762], [0.034, 4.602, 12.579], [3.228, 8.798, 12.664], [6.601, 6.036, 12.591], [5.902, 8.404, 12.12], [9.132, 2.937, 6.044], [0.816, 5.0, 5.968], [6.099, 10.469, 8.191], [2.222, 7.916, 10.41], [6.217, 2.586, 6.315], [9.75, 4.507, 8.433], [1.724, 6.618, 12.668], [9.269, 3.171, 7.648], [0.504, 5.069, 7.566], [4.152, 6.164, 6.256], [0.719, 6.55, 5.403], [4.316, 9.447, 10.383], [3.755, 4.588, 6.487], [4.497, 6.69, 14.176], [2.544, 9.824, 8.561], [3.454, 4.271, 8.05], [0.524, 8.88, 12.22], [7.463, 6.754, 8.573], [7.837, 3.766, 15.454], [7.109, 1.911, 12.146], [3.888, 0.28, 6.567], [4.923, 3.544, 5.988], [3.267, 8.673, 9.416], [9.679, 10.195, 7.843], [1.418, 0.736, 20.478], [2.776, 2.391, 22.644], [0.051, 2.383, 22.839], [4.181, 7.632, 23.134], [2.809, 0.634, 24.595], [8.06, 0.635, 24.596], [10.454, 4.163, 19.202], [5.716, 3.852, 17.208], [0.044, 5.879, 22.844], [8.054, 4.134, 24.61], [9.179, 4.16, 20.969], [6.465, 5.952, 18.92], [9.152, 5.936, 19.08], [1.398, 4.128, 20.684], [9.427, 4.13, 23.135], [2.804, 4.131, 24.605], [0.37, 0.628, 24.654], [1.371, 7.621, 20.779], [2.768, 5.877, 22.647], [6.686, 3.906, 20.338], [8.018, 5.877, 22.649], [7.768, 5.88, 20.54], [8.027, 2.393, 22.649], [0.051, 9.378, 22.836], [6.366, 9.29, 19.054], [1.414, 2.702, 18.6], [1.518, 2.382, 24.227], [8.057, 7.63, 24.6], [1.247, 5.943, 18.871], [5.616, 7.637, 24.664], [5.206, 7.607, 19.29], [10.382, 0.524, 19.111], [3.909, 7.621, 20.981], [6.404, 1.445, 14.892], [4.18, 4.134, 23.134], [6.769, 2.385, 24.232], [5.297, 9.382, 22.843], [0.99, 2.443, 15.57], [5.254, 7.429, 17.073], [9.124, 7.612, 20.998], [6.62, 7.581, 20.826], [3.937, 4.148, 20.944], [3.853, 9.282, 19.032], [0.366, 7.631, 24.659], [5.121, 4.284, 19.111], [5.62, 0.634, 24.657], [9.432, 7.628, 23.132], [5.613, 4.134, 24.663], [7.755, 9.352, 20.543], [4.186, 0.636, 23.131], [2.805, 7.63, 24.602], [6.764, 5.883, 24.235], [5.302, 2.386, 22.842], [8.009, 2.373, 20.594], [5.294, 5.885, 22.848], [2.499, 9.376, 20.521], [2.775, 9.381, 22.646], [2.553, 5.893, 20.55], [10.432, 7.653, 19.312], [9.164, 0.602, 20.977], [1.517, 9.378, 24.227], [1.189, 9.283, 18.885], [8.027, 9.381, 22.647], [2.616, 2.436, 20.446], [0.363, 4.129, 24.661], [9.437, 0.63, 23.129], [6.767, 9.382, 24.229], [3.896, 0.601, 20.963], [9.296, 2.375, 19.014], [1.513, 5.878, 24.231], [2.299, 0.626, 17.24], [5.063, 0.424, 19.23], [4.89, 0.39, 15.554], [5.633, 9.187, 15.01], [3.913, 5.904, 19.045], [4.144, 2.379, 19.005], [1.242, 5.858, 16.764], [0.667, 9.612, 14.978], [10.306, 0.136, 17.147], [9.432, 1.144, 14.935], [2.302, 2.466, 16.746], [6.117, 3.263, 15.481], [0.118, 7.616, 17.167], [5.447, 0.53, 17.246], [2.497, 7.502, 16.384], [8.04, 6.096, 16.69], [3.955, 2.15, 15.61], [2.569, 4.51, 16.804], [1.327, 9.438, 16.605], [0.688, 5.78, 14.914], [2.43, 4.241, 13.575], [6.672, 0.878, 20.362], [10.309, 4.69, 17.186], [9.155, 9.329, 19.128], [3.313, 9.661, 15.624], [5.407, 4.338, 14.138], [4.277, 7.902, 15.616]]}, "structure_after_r2SCAN": {"cell_angstrom": [10.5, 10.5, 30.0], "elements": "O Si O O Si O O O O O O O Si Si O O Si Si O O Si O O O O O O Si Si O Si Si O Si Si Si O Si O O O Si Si O O O O O Si Si O O Si Si O O O O O O Si O O O O Si O O O O Si O O O O Hf O O Hf O O O O O O O Hf O O O O O O Hf O O O O Hf O O O Hf Hf O O Hf Hf O O O O O O O O Hf O Hf O Hf Hf O Hf O Hf O Hf O Hf Hf O Hf O O Hf O Hf Hf O O Hf O Hf Ta O O O Ta O O Ba Ta Ta O O O Ba O O Ta O O O O O O O Ta", "tags": "1110101000100111000001001001111110110001010111110001001000010100101100101222221122111122212121221122121111222111111212221222212121112121222112111111111111111111111111111", "positions_angstrom": [[4.263, 2.379, 12.284], [1.928, 8.001, 12.014], [9.802, 2.263, 11.61], [10.174, 3.996, 5.336], [5.531, 1.494, 11.803], [6.128, 1.006, 5.813], [5.508, 1.451, 10.213], [4.032, 7.667, 8.437], [0.287, 7.834, 7.651], [8.171, 8.088, 8.001], [5.175, 0.093, 12.617], [9.475, 1.37, 5.727], [5.433, 10.312, 6.708], [3.252, 3.632, 12.118], [9.759, 8.684, 10.001], [8.943, 10.393, 11.937], [9.619, 8.668, 8.401], [2.504, 10.096, 6.969], [2.319, 4.42, 5.714], [2.261, 8.677, 6.167], [0.765, 8.012, 6.107], [6.999, 6.992, 10.11], [1.303, 0.606, 6.596], [10.314, 9.224, 5.496], [8.483, 7.832, 12.15], [5.412, 8.695, 6.39], [7.575, 3.194, 5.637], [1.32, 5.204, 13.434], [4.623, 9.197, 11.956], [4.332, 4.871, 11.901], [7.045, 7.211, 11.686], [8.477, 1.352, 11.324], [10.25, 4.185, 9.94], [4.936, 7.294, 7.133], [5.366, 5.264, 13.095], [0.305, 3.542, 11.28], [6.409, 2.52, 7.94], [6.594, 1.3, 9.001], [6.242, 6.45, 7.58], [1.936, 3.258, 11.207], [8.523, 5.543, 8.559], [9.555, 8.913, 11.561], [10.264, 0.127, 6.38], [8.039, 1.218, 9.774], [0.117, 4.532, 12.57], [3.237, 8.738, 12.694], [6.769, 5.829, 12.509], [5.821, 8.151, 12.151], [9.132, 2.937, 6.044], [0.816, 5.0, 5.968], [6.099, 10.469, 8.191], [2.222, 7.908, 10.425], [6.217, 2.586, 6.315], [9.75, 4.507, 8.433], [1.803, 6.544, 12.68], [9.269, 3.171, 7.648], [0.504, 5.069, 7.566], [4.152, 6.164, 6.256], [0.719, 6.55, 5.403], [4.325, 9.398, 10.404], [3.755, 4.588, 6.487], [4.725, 6.315, 14.17], [2.544, 9.824, 8.561], [3.454, 4.271, 8.05], [0.513, 8.787, 12.254], [7.463, 6.754, 8.573], [8.205, 3.423, 15.349], [7.126, 1.842, 12.16], [3.888, 0.28, 6.567], [4.923, 3.544, 5.988], [3.261, 8.662, 9.409], [9.679, 10.195, 7.843], [1.857, 0.32, 20.412], [3.189, 1.943, 22.609], [0.464, 1.935, 22.803], [4.594, 7.185, 23.099], [3.222, 0.186, 24.56], [8.473, 0.187, 24.56], [10.887, 3.726, 19.173], [6.104, 3.428, 17.125], [0.457, 5.432, 22.808], [8.467, 3.686, 24.574], [9.604, 3.711, 20.944], [6.893, 5.506, 18.88], [9.576, 5.494, 19.061], [1.819, 3.703, 20.681], [9.84, 3.682, 23.099], [3.217, 3.684, 24.569], [0.783, 0.18, 24.618], [1.801, 7.18, 20.759], [3.181, 5.429, 22.612], [7.129, 3.442, 20.258], [8.431, 5.429, 22.613], [8.188, 5.425, 20.494], [8.44, 1.945, 22.613], [0.464, 8.93, 22.8], [6.789, 8.845, 19.021], [1.897, 2.362, 18.565], [1.931, 1.934, 24.191], [8.47, 7.183, 24.564], [1.674, 5.513, 18.837], [6.029, 7.189, 24.629], [5.632, 7.159, 19.246], [10.801, 0.067, 19.061], [4.336, 7.179, 20.945], [6.837, 1.069, 14.888], [4.593, 3.686, 23.098], [7.182, 1.938, 24.196], [5.71, 8.934, 22.807], [1.369, 2.018, 15.503], [5.664, 7.007, 17.056], [9.546, 7.168, 20.974], [7.047, 7.131, 20.785], [4.372, 3.712, 20.906], [4.274, 8.848, 18.992], [0.779, 7.183, 24.624], [5.562, 3.841, 19.038], [6.033, 0.186, 24.621], [9.845, 7.181, 23.096], [6.026, 3.686, 24.628], [8.17, 8.912, 20.508], [4.599, 0.188, 23.095], [3.218, 7.182, 24.566], [7.177, 5.435, 24.199], [5.714, 1.938, 22.806], [8.445, 1.922, 20.554], [5.707, 5.437, 22.812], [2.932, 8.944, 20.482], [3.188, 8.933, 22.61], [2.984, 5.453, 20.51], [10.853, 7.21, 19.298], [9.597, 0.155, 20.95], [1.93, 8.93, 24.191], [1.605, 8.842, 18.873], [8.44, 8.933, 22.612], [3.054, 2.015, 20.395], [0.776, 3.681, 24.625], [9.85, 0.182, 23.094], [7.18, 8.934, 24.193], [4.328, 0.151, 20.929], [9.75, 1.933, 18.99], [1.926, 5.43, 24.195], [2.617, 0.244, 17.245], [5.495, -0.017, 19.181], [5.303, 0.006, 15.497], [5.985, 8.768, 14.97], [4.337, 5.45, 19.004], [4.59, 1.936, 18.976], [1.624, 5.455, 16.726], [1.062, 9.146, 14.965], [10.669, -0.308, 17.117], [9.807, 0.719, 14.866], [2.686, 2.062, 16.668], [6.492, 2.902, 15.366], [0.485, 7.198, 17.178], [5.866, 0.11, 17.204], [2.874, 7.102, 16.445], [8.54, 5.715, 16.584], [4.316, 1.733, 15.551], [2.945, 4.114, 16.69], [1.733, 9.014, 16.583], [0.878, 5.551, 14.942], [2.54, 4.123, 13.513], [7.115, 0.432, 20.31], [10.713, 4.256, 17.17], [9.569, 8.882, 19.108], [3.704, 9.264, 15.689], [5.737, 3.981, 14.024], [4.653, 7.509, 15.628]]}, "run_times": ["melt and quench of 2 cells with the learned potential PET-MAD, 64 runs (169 atoms): 2,035 to 5,130 s each on 4 vCPUs (AMD EPYC, Intel Xeon).", "r²SCAN relaxation, 128 runs (169 atoms): 124 to 1,449 s each on 16 vCPUs (AMD EPYC, Intel Xeon).", "HSE06 single point, 4 runs (169 atoms): 440 to 736 s each on 16 vCPUs (AMD EPYC, Intel Xeon)."]}